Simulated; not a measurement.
{"formula": "C16H14CdN6S4", "space_group": "P-1", "property": "refractive index and optical absorption", "method": {"name": "r²SCAN+rVV10 by independent particles, moved to HSE06's gap, without excitons, local fields, phonons or spin–orbit coupling", "program": "dft", "known_error": "In our tests on 54 crystals with direct gaps over 1.2 eV, it missed the refractive index measured below the gap by 3% on average, while Abbe numbers were about a quarter too high, and absorption near the edge was often only half the measured."}, "notes": ["Local fields would lower the index and the absorption most for light polarised perpendicular to its chains.", "The onsets share the error of HSE06's gap. In our tests on 150 semiconductors to which it gave 1 to 4 eV, HSE06 missed the measured gap by 0.3 eV on average, and was up to about 1 eV too narrow in ionic ones.", "Coordinates of k are in the reciprocal axes of the conventional cell.", "The remaining notes are on the crystal's structure and ground state.", "The gap in r²SCAN+rVV10 is typically 20 to 30% too narrow, by our tests."], "structure": {"cell": {"a": 5.803, "b": 9.196, "c": 10.673, "alpha": 105.42, "beta": 104.74, "gamma": 103.31}, "sites": [["Cd", "1a", 0, 0, 0], ["C", "2i", 0.0127, 0.4043, 0.7828], ["C", "2i", 0.046, 0.8998, 0.6955], ["C", "2i", 0.1072, 0.5047, 0.2755], ["C", "2i", 0.3649, 0.8097, 0.306], ["C", "2i", 0.3641, 0.5681, 0.3522], ["C", "2i", 0.4226, 0.7979, 0.9815], ["C", "2i", 0.4929, 0.7229, 0.3652], ["C", "2i", 0.504, 0.5239, 0.5761], ["N", "2i", 0.0418, 0.0352, 0.2264], ["N", "2i", 0.1182, 0.7444, 0.2348], ["N", "2i", 0.2712, 0.8532, 0.0089], ["H", "2i", 0.0307, 0.817, 0.197], ["H", "2i", 0, 0.3854, 0.2626], ["H", "2i", 0.2109, 0.4453, 0.843], ["H", "2i", 0.3112, 0.4982, 0.5773], ["H", "2i", 0.3075, 0.2237, 0.5765], ["H", "2i", 0.4505, 0.931, 0.3136], ["H", "2i", 0.4004, 0.3485, 0.3713], ["S", "2i", 0.1607, 0.8091, 0.5877], ["S", "2i", 0.3707, 0.2839, 0.0568]], "relaxed_in": "r²SCAN+rVV10", "starting_structure": "a measured one from the Crystallography Open Database"}, "values": {"refractive_index_at_long_wavelengths": 1.83, "electronic_permittivity": 3.34, "refractive_index_at_589_nm": 1.88, "refractive_index_at_589_nm_by_polarisation": {"at 24° from c": 1.76, "at 41° from b": 1.79, "at 28° from a": 2.07}, "birefringence_at_long_wavelengths": 0.273, "birefringence_at_589_nm": 0.301, "abbe_number": 22, "onset_of_direct_absorption_at_1_per_μm_eV": 3.45, "onset_above_band_gap_eV": 0.08, "onset_of_direct_absorption_at_10_per_μm_eV": 5.37, "direct_absorption_at_589_nm_per_μm": 0, "efficiency_of_an_ideal_solar_cell_0.5_μm_thick_by_direct_absorption_percent": 1.3}, "ground_state": {"method": "r²SCAN+rVV10", "program": "dft", "energy_above_hull_meV_per_atom": 215, "magnetic_order": "none"}, "notes_on_the_results": {"notes": ["Every transition is moved up by 0.82 eV, which makes the least direct gap 3.41 eV, as in HSE06. The band gap in HSE06 is 3.37 eV, and without phonons nothing is absorbed between the two.", "The transition across r²SCAN+rVV10's least direct gap, at a point near k = (0.42, −0.56, 0.05), is weak: its Kane energy 2|p|²/m is 0.02 eV, as a mean over polarisations. The first transition at that point whose mean Kane energy is 1 eV or more lies 1.95 eV higher.", "Some polarisation reaches 1 per μm at 3.43 eV, and at 3.66 eV all of them do, a spread of 0.24 eV. The first polarisation lies at 43° from c and the last at 51° from b, 59° apart.", "Up to 10 eV, the mean ε₂, smoothed, has peaks of 0.39 at 4.0 eV, 5.0 at 5.6 eV and 8.7 at 6.5 eV."]}, "run_times": {"this_property": ["HSE06 single point with band energies (41 atoms, 24 k-points, bands at 5 k-points): 39 s on 32 vCPUs (AMD EPYC).", "r²SCAN+rVV10 single point with independent-particle optics, 2 runs (41 atoms, 45 k-points): 23 s (1 k-point for the optics, 62 empty bands) and 4.2 min (113 empty bands) on 16 vCPUs (AMD EPYC).", "Together these used 94 vCPU-minutes."]}}